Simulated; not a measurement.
{"formula": "LaYO3", "space_group": "Pnma", "property": "point defect", "of": {"defect": "Mg on La's site"}, "method": {"name": "HSE06 supercell at one k-point, with the atoms relaxed from where r²SCAN left them after a search in PBEsol, and corrected for its size", "program": "VASP 6.6.1, with our DFT code for the band gap and the permittivities, and pydefect 0.10.1 for the correction", "known_error": "Only two deep acceptors' levels were checked, which were 0.06 and 0.13 eV deeper than measured; those tests had no relaxation in the hybrid."}, "notes": ["Charges from +1 to −1 were calculated, in a supercell of 80 atoms whose images lie 11.8 Å apart. There, at one mean-value k-point, away from Γ, VASP relaxed 17 defect structures with PBEsol, and then, with r²SCAN, the best at each charge that the defect held. A relaxation stops, often at its first step in the second functional, once it is predicted to gain under 4 meV more in the first or 8 meV in the second, and that gain is counted. One that runs out of steps may have up to 50 meV left. The size correction (after Kumagai and Oba) uses a static permittivity of 29 to 58 by axis.", "This Mg has no valence electron left to give once the defect's charge is −1, so at +1 the further holes are on the host's atoms. Only the nearest neighbours are listed, so longer bonds may be left out.", "The remaining notes are on the crystal's structure and ground state.", "The gap in r²SCAN is typically 20 to 30% too narrow, by our tests."], "caution": "Some of these results are doubtful; see the notes after them.", "values": {"host_band_gap_eV": 6.33, "stable_charges": [1, -1], "transition_levels": [{"charges": "+1/-1", "above_valence_band_eV": 1.02, "below_conduction_band_eV": 5.31}]}, "structure": {"cell": {"a": 6.089, "b": 8.526, "c": 5.884}, "sites": [["La", "4c", 0.049, 0.25, 0.4843], ["Y", "4a", 0, 0, 0], ["O", "4c", 0.4405, 0.25, 0.6296], ["O", "8d", 0.1937, 0.569, 0.692]], "relaxed_in": "r²SCAN", "starting_structure": "a calculated one from the Materials Project"}, "ground_state": {"method": "r²SCAN", "program": "our DFT code", "energy_above_hull_meV_per_atom": 16, "magnetic_order": "none"}, "notes_on_the_results": {"notes": ["VASP then relaxed the perfect cell and four of the defect's structures in HSE06, on the same lattice. The perfect cell's atoms moved by up to 0.02 Å, which gained 0.00 eV, and the defect's structures were given the same moves beforehand. The valence-band top is the perfect cell's highest level, moved by r²SCAN's step from its k-point to the true top. The gap of 6.33 eV is HSE06's by our DFT code on r²SCAN's structure, plus the 0.02 eV by which relaxing widened it at the cell's k-point.", "With r²SCAN, VASP also ran the states that are stable or nearly so in a larger supercell, of 200 atoms whose images lie 15.8 Å apart, but not every run there finished and came to rest. So they all keep the first cell's energies.", "As the Fermi level rises through the gap, the defect's charge goes from +1 to −1. (+1/−1) lies 1.02 eV above the valence-band top and 5.31 eV below the conduction-band bottom. It takes more than one electron at once (negative U), and there the charge 0 lies 0.33 eV higher.", "Counting from the valence-band top, the study from r²SCAN's energies, in HSE06's gap of 6.31 eV on r²SCAN's structure, has (+1/−1) at 0.95 eV.", "At a charge of −1, it has 4 O at 1.98 to 2.15 Å, where La had 6 O at 2.36 to 2.80 Å (of which 3 O are now 3.99 to 4.24 Å away), and lies 1.3 Å off the site. At a charge of +1, it has 5 O at 1.97 to 2.49 Å, where La had 6 O at 2.36 to 2.80 Å (of which 2 O are now 3.32 to 3.80 Å away), and lies 0.7 Å off the site, and 2 O atoms have moved 0.8 Å towards the defect's site, and two O have formed a bond of 1.50 Å.", "The defect's own relaxation in HSE06 gained 0.05 eV at +1, 0.03 eV at 0 and 0.03 eV at −1.", "The following capture's numbers are only for information, and aren't settled, since one of its two states isn't counted as stable. At a charge of 0 the defect can capture an electron from the conduction-band bottom, which frees 5.64 eV. The atoms then move, by 4.0 amu^½ Å in mass-weighted distance, and give 1.34 eV to phonons, so the emission peaks at 4.30 eV. Of that relaxation, 0.35 eV is the correction for the cell's size, mostly for the ions' polarisation beyond it. The motion and its forces are only those within the cell. By the forces that set off that motion, the phonons' mean energy is 40 meV, and so the Huang–Rhys factor is 33. That makes the band 0.55 eV wide at half its height in the cold, and 0.68 eV at 300 K. The two states' parabolas cross 3.5 eV up, which is the classical barrier to capture without light. Any error in HSE06's gap passes into these energies. This capture is at the level (0/−1), 0.69 eV above the valence-band top and 5.64 eV below the conduction-band bottom. That isn't among the levels above, since the state at a charge of 0 misses being stable by 0.33 eV where it comes nearest. In that state, with one unpaired electron and 81% of the atoms' spin on one O, it has 4 O at 1.97 to 2.16 Å, where La had 6 O at 2.36 to 2.80 Å (of which 3 O are now 3.95 to 4.24 Å away), and lies 1.3 Å off the site.", "Much of the conduction-band bottom lies on La, whose 4f levels r²SCAN misplaces, so the defect's levels are less sure than usual.", "HSE06 often makes so wide a gap too narrow, by a few tenths of an eV or, in the widest, by over 2 eV, so levels may lie further from one edge or both than is given, and one just inside the true gap may be missed."]}, "run_times": {"this_property": ["Our DFT code, r²SCAN single point (20 atoms, 36 k-points): 6 s on 4 vCPUs (AMD EPYC 9R45).", "Our DFT code, HSE06 single point with band energies (20 atoms, 24 k-points, bands at 8 k-points): 1.9 min on 16 vCPUs (AMD EPYC).", "Our DFT code, r²SCAN single point with band energies (20 atoms, 64 k-points, bands at 4 k-points): 11 s on 4 vCPUs (AMD EPYC).", "Our DFT code, r²SCAN DFPT Γ-point phonons, permittivity and Born charges with their ground state (20 atoms, 36 k-points, further k-points of its own for the field's response): 5 s on one H100 GPU.", "pydefect, finite-size charge corrections, 31 runs: 2 to 3 s each on 4 vCPUs, summing to 80 s.", "Its runs, timed or not, include those on the perfect crystal, and the semilocal search for the defect's structures."]}}